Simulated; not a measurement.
{"formula": "La2Pd3", "space_group": "Cmce", "property": "plasma frequency and Fermi velocity", "method": {"name": "r²SCAN", "program": "The DFT code and BoltzTraP2 26.3.1", "known_error": "In our tests on 28 metals, its plasma frequencies missed the measured ones by 13% in the median and were mostly too high, most of all in the magnets Fe and FeSn, at 1.7 and 2.6 times the measured."}, "notes": ["BoltzTraP2 interpolated the bands from 428 irreducible k-points. The sums over the Fermi surface are at 300 K, without spin–orbit coupling. The plasma frequency is Drude's, unscreened. All electrons are taken to have one mean free path λ, which isn't calculated. Correlations that make electrons heavier are left out."], "values": {"plasma_frequency_eV": 2.64, "rms_fermi_velocity_1e5_m_per_s": 3.17, "resistivity_times_mean_free_path_1e-16_ohm_m2": 23.5, "lowest_plasma_frequency_eV": 2.24, "highest_plasma_frequency_eV": 2.94, "resistivity_times_mean_free_path_along_best_axis_1e-16_ohm_m2": 19.2, "resistivity_times_mean_free_path_along_worst_axis_1e-16_ohm_m2": 31.6}, "structure": {"cell": {"a": 5.574, "b": 9.296, "c": 8.754}, "sites": [["La", "8f", 0, 0.1558, 0.4045], ["Pd", "4a", 0, 0, 0], ["Pd", "8e", 0.25, 0.3992, 0.25]], "relaxed_in": "r²SCAN", "starting_structure": "a calculated one from the Alexandria database"}, "ground_state": {"method": "r²SCAN", "program": "dft", "energy_above_hull_meV_per_atom": 72, "magnetic_order": "none"}, "notes_on_the_results": {"notes": ["The plasma frequency is 2.94 eV along c, 2.70 along a and 2.24 along b, with a root mean square of 2.64. On their own k-mesh, these sums have 0.60 states per eV and atom at the Fermi level.", "The resistivity times λ is 19.2 × 10⁻¹⁶ Ω m² along c, 22.7 along a and 31.6 along b, with a harmonic mean of 23.5."]}, "run_times": {"this_property": ["r²SCAN single point with band energies, 5 runs (10 atoms, 180 k-points): from 10 s (bands at 78 k-points) to 30 s (bands at 428 k-points) on 16 vCPUs (AMD EPYC), summing to 1.7 min.", "BoltzTraP2, band interpolation and Boltzmann transport, 3 runs (10 atoms, 6 bands): from 3 s (172 irreducible k-points) to 4 s (428 irreducible k-points) on 4 vCPUs (AMD EPYC), summing to 11 s.", "Together these used 28 vCPU-minutes."]}}